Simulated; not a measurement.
{"formula": "ThNi4Cd", "space_group": "F-43m", "property": "electric field gradients and quadrupole couplings", "method": {"name": "r²SCAN", "program": "our DFT code", "known_error": "In our tests on 74 crystals, 83 quadrupole couplings of various elements lay typically 10% from the measured ones, and within 25% four times in five, though small ones can be far off."}, "notes": ["The gradients are for atoms at rest. Vzz is the tensor's principal value of largest size. A coupling is the size of eQVzz/h, for the isotope's tabulated quadrupole moment Q (Stone, IAEA, INDC(NDS)-0833, 2021).", "Spin–orbit coupling is left out, which can move the gradients at and beside Th. In our tests it moved some heavy elements' by next to nothing, and Bi's in Bi₂Se₃ by over half.", "The gradient at Ni is less sure than the known error says. In our repeats of gradients over 0.3 × 10²¹ V/m² that passed our other checks, our DFT code's and VASP's sizes differed by over a quarter at 17 of 48 sites of Ni and 12 of 44 of Ir, against 4% of all others."], "values": {"sites": {"Th": {"Vzz_1e21_V_per_m2": 0.0}, "Ni": {"Vzz_1e21_V_per_m2": -4.21, "asymmetry": 0.0, "Vzz_axis": "along ⟨111⟩", "isotope": "61Ni", "quadrupole_coupling_size_MHz": 16.5, "highest_NQR_line_MHz": 8.25}, "Cd": {"Vzz_1e21_V_per_m2": 0.0}}}, "structure": {"cell": {"a": 7.092}, "sites": [["Th", "4a", 0, 0, 0], ["Ni", "16e", 0.6234, 0.6234, 0.6234], ["Cd", "4c", 0.25, 0.25, 0.25]], "relaxed_in": "r²SCAN", "starting_structure": "a calculated one from the Open Quantum Materials Database"}, "ground_state": {"method": "r²SCAN", "program": "our DFT code", "energy_above_hull_meV_per_atom": 6, "magnetic_order": "none"}, "notes_on_the_results": {"notes": ["Among the atoms of Ni, Vzz lies along 4 different directions.", "By Löwdin's projections, Ni's d orbitals hold 8.88 electrons, and dxy + dx²−y² − (dxz + dyz)/2 − dz² is +0.10, with z along the axis of Vzz. These counts move charge from anions to cations, so they compare only between sites with like neighbours, and to about 0.03 electron. A positive imbalance makes Vzz more positive, but uneven p orbitals, which aren't counted, often outweigh it."]}, "run_times": {"this_property": ["Our DFT code, r²SCAN single point with electric field gradients, 2 runs (6 atoms): 29 s (13×13×13 k-mesh) and 43 s (16×16×16 k-mesh) on 4 vCPUs (Intel Xeon).", "Our DFT code, r²SCAN single point (6 atoms, 1,024 k-points): 17 s on 4 vCPUs (Intel Xeon).", "Together these used 5.9 vCPU-minutes."]}}